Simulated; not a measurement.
{"formula": "CsAg5F8", "space_group": "C2/m", "property": "magnetic ground state among collinear orders", "method": {"name": "r²SCAN", "program": "dft", "known_error": "On oxides and halides that come out as metals without a U in our tests, it told rightly whether a magnet has a net moment or is an antiferromagnet in 25 of 44, and gave moments to 32 of 38 that have no magnetic order. Its competing phases and elements may have used any of our builds. Put on one zero, their energies agreed within 0.13 meV per atom in nine of ten, but about one magnetic run in fifty ended in another state."}, "notes": ["The moments are spins alone, and a site's is that within a sphere whose radius is about 0.4 of its atom's shortest bond.", "A label such as Ag1 counts that element's sites, in the structure's order.", "Without a U, r²SCAN can turn an insulating oxide or halide with moments into a metal.", "r²SCAN can give a metal moments that are too large, or that the real one lacks, and can choose the wrong order."], "caution": "Some of these results are doubtful; see the notes after them.", "values": {"magnetic_order": "ferromagnetic", "kind_of_order_is_decided_in_this_method": false, "net_moment_μB_per_formula_unit": 2.0, "magnetisation_T": 0.1, "site_moments_μB": {"Ag1": 0.37, "Ag2": 0.05, "Ag3": 0.37, "F1": 0.13, "F2": 0.06, "F3": 0.1, "F4": 0.08}, "spin_polarisation_at_fermi_level_percent": -100, "whole_band_gap_of_the_insulating_spin_eV": 2.12, "list_of_orders": [{"order": "parallel spins", "energy_meV_per_magnetic_atom": 0}, {"order": "spins opposed in all of the Ag3–Ag3 pairs at 3.30 Å, none of the Ag1–Ag3 pairs at 4.03 Å and none of the Ag3–Ag3 pairs at 6.18 Å", "energy_meV_per_magnetic_atom": 1.5}, {"order": "spins opposed in none of the Ag3–Ag3 pairs at 3.30 Å, none of the Ag1–Ag3 pairs at 4.03 Å and all of the Ag3–Ag3 pairs at 6.18 Å", "energy_meV_per_magnetic_atom": 2.9}]}, "structure": {"cell": {"a": 16.504, "b": 3.669, "c": 7.913, "beta": 106.19}, "sites": [["Cs", "2a", 0, 0, 0], ["Ag", "2d", 0, 0.5, 0.5], ["Ag", "4i", 0.1614, 0, 0.4303], ["Ag", "4i", 0.1995, 0, 0.8297], ["F", "4i", 0.0736, 0, 0.6657], ["F", "4i", 0.2849, 0, 0.3492], ["F", "4i", 0.3279, 0, 0.9928], ["F", "4i", 0.4274, 0, 0.6884]], "relaxed_in": "r²SCAN", "starting_structure": "a calculated one from the Alexandria database"}, "ground_state": {"method": "r²SCAN", "program": "dft", "energy_above_hull_meV_per_atom": 64}, "notes_on_the_results": {"notes": ["By their coarse meshes of k-points, the list's energies can be several meV off.", "The polarisation is averaged over about 0.1 eV, and is negative since it favours the minority spin.", "The magnetic order is undecided, since the lowest states are too close to rank with confidence. One of them has opposed spins and no net moment, and the values are for another.", "This is the lowest state found from 12 collinear starts. The list's distances and energies, per magnetic atom, are from rougher runs with fewer k-points, on the structure relaxed from parallel spins. With the full k-points, and relaxed only where that promised a gain, the best other state lies 1.7 meV per magnetic atom higher. The list leaves out further states, from +19.1 up. The atoms that count as magnetic here are 3/5 of the Ag.", "The ground state's Fermi level lies about 0.4 eV below a gap of about 1.4 eV, with 2 holes between them for every 14 atoms. It is a half-metal, with its gap in the majority spin."]}}